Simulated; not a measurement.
{"formula": "Bi3TaO7", "space_group": "P-1", "property": "point defect", "of": {"defect": "Dy on Bi's site", "site": ["Bi", "2i", 0.4866, 0.0135, 0.7562]}, "method": {"name": "r²SCAN supercell at one k-point, searched from several starting structures in PBEsol, corrected for its size, and set against HSE06's band edges, with the 4f electrons of Dy held in the core, as many as Dy³⁺ has", "program": "VASP 6.6.1, with our DFT code for the band edges and the permittivity, and pydefect 0.10.1 for the correction", "known_error": "This sort of defect wasn't checked systematically, but donors' levels deeper than 0.1 eV were 0.4 eV from measured ones on average, and anion vacancies' 0.6 eV; any level at which the 4f shell of Dy gains or loses an electron is missing, and so is any charge that needs one; formation energies were 0.5 eV off for Schottky and Frenkel pairs, nearly all in halides, and a like calculation of neutral oxygen vacancies was 0.8 eV off."}, "notes": ["The band edges are HSE06's, by our DFT code, 3.7 eV apart. Aligned by the mean electrostatic potential, HSE06's valence-band top lies 0.49 eV below r²SCAN's, and its conduction-band bottom 0.25 eV above r²SCAN's, whose gap is 2.98 eV with the supercell's settings. These values leave out spin–orbit coupling, which narrows the ground state's gap by 0.37 eV. Unless it is said below, a deep level stays put while those edges move, so its depth changes by that edge's shift.", "The 4f electrons of Dy are held in the core, so any band edge, level or trapping that they would bring is left out.", "An electron that might trap itself beside it wasn't sought. This Dy has no valence electron left to give once the defect's charge is 0, so at +2 the further holes are on the host's atoms. Only the nearest neighbours are listed, so longer bonds may be left out.", "The remaining notes are on the crystal's structure and ground state.", "With spin–orbit coupling a gap in r²SCAN is usually too narrow, so it needn't be nearer the real one than the gap without."], "caution": "Some of these results are doubtful; see the notes after them.", "structure": {"cell": {"a": 6.668, "b": 6.979, "c": 7.626, "alpha": 73.2, "beta": 88.99, "gamma": 75.71}, "sites": [["Bi", "2i", 0.2596, 0.4903, 0.3798], ["Bi", "2i", 0.267, 0.5361, 0.8718], ["Bi", "2i", 0.4866, 0.0135, 0.7562], ["Ta", "1a", 0, 0, 0], ["Ta", "1b", 0, 0, 0.5], ["O", "2i", 0.0894, 0.9333, 0.7672], ["O", "2i", 0.1055, 0.6987, 0.1249], ["O", "2i", 0.1008, 0.6979, 0.5294], ["O", "2i", 0.2748, 0.0418, 0.4347], ["O", "2i", 0.2743, 0.0522, 0.0319], ["O", "2i", 0.4734, 0.3346, 0.1298], ["O", "2i", 0.4743, 0.3807, 0.689]], "relaxed_in": "r²SCAN", "starting_structure": "a guess, made by putting other elements into another crystal's structure, and relaxing or resizing it with learned potentials"}, "values": {"stable_charges": null, "transition_levels": null, "formation_energy_with_fermi_level_at_valence_band_top_eV": null, "formation_energy_with_fermi_level_in_mid_gap_eV": null}, "ground_state": {"method": "r²SCAN", "program": "our DFT code", "energy_above_hull_meV_per_atom": 0, "magnetic_order": "none"}, "notes_on_the_results": {"notes": ["Charges from +2 to −2 were calculated, in a supercell of 66 atoms whose images lie 10.0 Å apart. There, at one mean-value k-point, away from Γ, VASP relaxed 18 defect structures with PBEsol, and then, with r²SCAN, the best at each charge that the defect held. A relaxation stops, often at its first step in the second functional, once it is predicted to gain under 4 meV more in the first or 8 meV in the second, and that gain is counted. One that runs out of steps may have up to 50 meV left. The size correction (after Kumagai and Oba) uses a static permittivity of 40 to 120 by axis. Of three sites it is on the one that is lowest at a charge of 0, by 0.08 and 0.35 eV in PBEsol. Its other charges were started only there, and on another site its levels may differ.", "The defect's levels aren't settled, since the search for a trapped hole found only one that has at most a quarter of its orbital on any one atom, and whose depth this method can't give. Such a carrier can still be a small polaron that one atom shares with its neighbours. By r²SCAN or r²SCAN+rVV10, with the self-interaction taken out, most that we examined had over two thirds of their orbital on seven atoms.", "What follows is what came out all the same, and none of it is settled. As the Fermi level rises through the gap, the defect's charge goes from +2 to 0. (+2/0) isn't settled: at a charge of +1, its electron might trap itself in so polar a crystal, and no distortion that would trap it was calculated. Whatever that state's energy, the charges +2 and 0 cross 0.75 eV above the valence-band top and 2.98 eV below the conduction-band bottom. The charge of 0 may not be stable at all, since the state at a charge of +1 may lie lower.", "At a charge of 0, it has 7 O at 2.23 to 2.53 Å, where Bi had 5 O at 2.16 to 2.56 Å. At a charge of +2, it has 7 O at 2.23 to 2.50 Å, where Bi had 5 O at 2.16 to 2.56 Å.", "Formation energy, not settled: 0.29 eV with the Fermi level in mid-gap (−1.20 eV at the valence-band top and 0.29 eV at the conduction-band bottom), under the conditions of growth that favour the defect most, with chemical potentials, counted from the elements at 0 K, of −8.42 eV for Dy and −1.56 eV for Bi, in equilibrium with solid Bi₂O₃ from the Materials Project and solid DyTaO₄ from the Materials Project. Where the energy is below zero, the defect would form until it had moved the Fermi level.", "These further numbers aren't settled. At a charge of +1 the search for a trapped hole found one that is bound by 0.45 eV, but only 22% of it lies on its leading atom. The distortion that traps the hole costs 0.70 eV, so that its light would peak at 2.57 eV. With a calculated band mass of 1.5 free-electron masses, a hydrogen-like model would bind the electron at a charge of +1 by roughly 0.013 eV.", "The remaining notes are on the crystal's structure and ground state.", "Learned potentials relaxed some other structures of this formula and put them higher, and DFT didn't calculate them, so one may still be lower.", "Without spin–orbit coupling, a wide gap in r²SCAN of an oxide of Bi is typically within about 10% of the measured edge of absorption."]}, "run_times": {"this_property": ["Our DFT code, r²SCAN single point (22 atoms, 36 k-points): 19 s on 4 vCPUs (AMD EPYC).", "Our DFT code, HSE06 single point with band energies (22 atoms, 18 k-points, bands at 5 k-points): 1.8 min on 16 vCPUs (AMD EPYC).", "Our DFT code, r²SCAN single point with band energies (22 atoms, 75 k-points, bands at 4 k-points): 15 s on 16 vCPUs (Intel Xeon).", "Our DFT code, r²SCAN DFPT Γ-point phonons, permittivity and Born charges with their ground state (22 atoms, 36 k-points, further k-points of its own for the field's response): 92 s on 16 vCPUs (AMD EPYC).", "Our DFT code, r²SCAN DFPT Γ-point phonons with their ground state (22 atoms, 120 k-points): 3.4 min on 16 vCPUs (AMD EPYC).", "pydefect, finite-size charge corrections, 21 runs: 2 to 4 s each on 4 vCPUs (Intel Xeon), summing to 62 s.", "Its runs, timed or not, include those on the perfect crystal, and any on an element, but not those behind its hull of competing phases."]}}